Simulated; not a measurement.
{"formula": "K2Zr(AsO4)2", "space_group": "P-3", "property": "spin–orbit splittings at the band edges", "method": {"name": "r²SCAN with spin–orbit coupling", "program": "dft", "known_error": "In our tests on 11 semiconductors with no atom heavier than tellurium, r²SCAN's split-off energies were typically 5% under the measured ones (in Carrier and Wei, arXiv:cond-mat/0403409), while its gaps are usually too narrow, and its spin splittings have had only one test against measurement (Sakano et al., arXiv:1205.3005)."}, "notes": ["The bands, and so the gap, were made self-consistent with spin–orbit coupling, with no atom moved.", "The crystal has an inversion, which with time reversal keeps every level twofold, so no band's spins are split.", "Coordinates of k are in the reciprocal axes of the conventional cell.", "The remaining notes are on the crystal's structure and ground state.", "The gap in r²SCAN is typically 20 to 30% too narrow, by our tests."], "structure": {"cell": {"a": 5.281, "c": 9.32}, "sites": [["K", "2d", "1/3", "2/3", 0.3518], ["Zr", "1a", 0, 0, 0], ["As", "2d", "1/3", "2/3", 0.8084], ["O", "2d", "1/3", "2/3", 0.6304], ["O", "6g", 0.0546, 0.3447, 0.8687]], "relaxed_in": "r²SCAN", "starting_structure": "a calculated one, made by putting other elements into a structure from the Materials Project or the Crystallography Open Database and relaxing it with the learned potential PET-OMat"}, "values": {"r²SCAN_gap_without_the_coupling_eV": 5.06, "r²SCAN_gap_with_the_coupling_eV": 5.06, "valence_top_at": "near k = (0.24, −0.1, 0.19)", "conduction_bottom_at": "near k = (0.5, 0, 0.01)", "valence_spin_splitting_meV": 0, "valence_spin_splitting_coefficient_α_eV_Å": 0, "conduction_spin_splitting_meV": 0, "conduction_spin_splitting_coefficient_α_eV_Å": 0}, "ground_state": {"method": "r²SCAN", "program": "dft", "energy_above_hull_meV_per_atom": 0, "magnetic_order": "none"}, "notes_on_the_results": {"notes": ["Without the coupling, neither edge is a threefold level that lies clear of the other bands, so no split-off energy is given."]}, "run_times": {"this_property": ["r²SCAN+SOC single point with band energies (13 atoms, 48 k-points, with a search for the band edges over many further k-points): 6 s on 16 vCPUs (AMD EPYC)."]}}